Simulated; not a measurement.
{"material": "amorphous Sr₀.₈Al₀.₂O₁.₁ on 4H-SiC", "family": "amorphous insulators on GaN and silicon carbide", "design": {"channel": "4H-SiC", "host": "Sr", "guest": "Al", "share": 0.2, "nitrogen": 0}, "what": "one periodic stack of amorphous Sr₀.₈Al₀.₂O₁.₁ and 4H-SiC(0001), with two interfaces", "formula": "Al10Sr40C120H24O67Si120", "method": "Quenched from the melt with the learned potential PET-MAD, and partly relaxed in r²SCAN with the channel's inner planes held. The barriers use this stack's line-up, HSE06 edges for the channel, and dielectric-dependent PBE0 edges for the vibrating glass. The channel is two mirrored halves, whose backs are capped with hydrogen and face each other across a gap.", "check_against_measurements": {"summary": "Barriers for holes were compared with 18 photoemission values from three groups, mostly of simple oxides on GaN. A change of insulator within one group's values was 0.63 eV off, against 1.03 eV for predicting no change, but among the metal oxides alone it was hardly better than predicting no change. Barriers for electrons failed the same check (1.6 eV off, no better than no change), and oxynitrides, the interface's own dipole and the other properties are unchecked.", "properties": {"barrier for holes": {"bar": "missed, with an error in a change of 0.63 eV, where 0.5 was allowed and predicting no change gives 1.03", "least_change_taken_as_resolved": "0.65 eV"}}, "failed": {"barrier for electrons": "an error in a change of 1.63 eV, against a bar of 0.50 and 1.60 for predicting no change"}}, "known_limit": "Against 12 measured cases on GaN and SiC, ten of this method's conduction edges were within about 0.8 eV, as often high as low. MgO's was about 3 eV too low, and that of an oxide of Al and Ti 1.5 eV too high. So a change in the barrier for electrons between insulators was no better than predicting none.", "caveats": ["By our own rule, a cell is partly crystallised if its cations' strongest Bragg peak is over half a perfect crystal's. Glassy ones have 0.15 to 0.4 of it, and some lie between.", "The hybrid's gaps of these glasses can miss those of real films by about 2 eV either way. Silica's is 9.9 eV against a measured 8.9 (Afanas'ev and Stesmans, 2000), and MgO's barriers on GaN are 2.3 eV for holes and 0.1 for electrons, against a measured 1.2 and 2.8 (Supardan and colleagues, 2019)."], "quench_ps": 13.8, "partly_crystallised": false, "strongest_bragg_peak_of_the_cations": 0.265, "barriers_ev": {"electrons": 0.021, "holes": 1.814}, "r2scan_gap_at_one_k_point_ev": 1.362, "largest_force_left_ev_angstrom": 0.321, "structure_from_learned_potential": {"lattice_angstrom": [[9.228, 5.328, 0.0], [-9.228, 5.328, 0.0], [0.0, 0.0, 51.734]], "sites_fractional": [["Si", 0.0046, 0.4994, 0.5306], ["Si", 0.1653, 0.8331, 0.532], ["Si", 0.0016, 0.9992, 0.528], ["Si", 0.1612, 0.3262, 0.5311], ["Si", 0.3369, 0.6802, 0.5292], ["Si", 0.3351, 0.1686, 0.5311], ["Si", 0.4994, 0.5046, 0.5325], ["Si", 0.6711, 0.8386, 0.5294], ["Si", 0.5031, 0.0036, 0.5208], ["Si", 0.6707, 0.3358, 0.532], ["Si", 0.8316, 0.6673, 0.5319], ["Si", 0.8352, 0.1689, 0.5282], ["C", 0.1669, 0.6704, 0.5177], ["C", 0.3329, 0.9997, 0.518], ["C", 0.1696, 0.1664, 0.5173], ["C", 0.331, 0.5031, 0.5196], ["C", 0.5062, 0.8376, 0.516], ["C", 0.5025, 0.337, 0.5193], ["C", 0.666, 0.6689, 0.5186], ["C", 0.835, 0.0021, 0.5164], ["C", 0.6697, 0.1716, 0.5168], ["C", 0.8355, 0.5014, 0.5189], ["C", 0.0005, 0.8315, 0.518], ["C", 0.0007, 0.333, 0.5171], ["Si", 0.1656, 0.6668, 0.4814], ["Si", 0.3317, 0.9996, 0.4806], ["Si", 0.1676, 0.1674, 0.4812], ["Si", 0.3324, 0.5, 0.4822], ["Si", 0.5011, 0.8328, 0.4797], ["Si", 0.5006, 0.335, 0.4822], ["Si", 0.6666, 0.6666, 0.4817], ["Si", 0.8339, 0.0001, 0.4805], ["Si", 0.668, 0.1688, 0.48], ["Si", 0.8335, 0.5006, 0.482], ["Si", 0.9998, 0.8318, 0.4815], ["Si", 0.0008, 0.3336, 0.481], ["C", 0.1667, 0.5, 0.469], ["C", 0.3333, 0.8333, 0.469], ["C", 0.1667, 1.0, 0.469], ["C", 0.3333, 0.3333, 0.469], ["C", 0.5, 0.6667, 0.469], ["C", 0.5, 0.1667, 0.469], ["C", 0.6667, 0.5, 0.469], ["C", 0.8333, 0.8333, 0.469], ["C", 0.6667, 1.0, 0.469], ["C", 0.8333, 0.3333, 0.469], ["C", 0.0, 0.6667, 0.469], ["C", 0.0, 0.1667, 0.469], ["Si", 0.1667, 0.5, 0.4324], ["Si", 0.3333, 0.8333, 0.4324], ["Si", 0.1667, 1.0, 0.4324], ["Si", 0.3333, 0.3333, 0.4324], ["Si", 0.5, 0.6667, 0.4324], ["Si", 0.5, 0.1667, 0.4324], ["Si", 0.6667, 0.5, 0.4324], ["Si", 0.8333, 0.8333, 0.4324], ["Si", 0.6667, 1.0, 0.4324], ["Si", 0.8333, 0.3333, 0.4324], ["Si", 0.0, 0.6667, 0.4324], ["Si", 0.0, 0.1667, 0.4324], ["C", 0.1667, 0.6667, 0.4202], ["C", 0.3333, 0.0, 0.4202], ["C", 0.1667, 0.1667, 0.4202], ["C", 0.3333, 0.5, 0.4202], ["C", 0.5, 0.8333, 0.4202], ["C", 0.5, 0.3333, 0.4202], ["C", 0.6667, 0.6667, 0.4202], ["C", 0.8333, 0.0, 0.4202], ["C", 0.6667, 0.1667, 0.4202], ["C", 0.8333, 0.5, 0.4202], ["C", 0.0, 0.8333, 0.4202], ["C", 0.0, 0.3333, 0.4202], ["Si", 0.1667, 0.6667, 0.3837], ["Si", 0.3333, 0.0, 0.3837], ["Si", 0.1667, 0.1667, 0.3837], ["Si", 0.3333, 0.5, 0.3837], ["Si", 0.5, 0.8333, 0.3837], ["Si", 0.5, 0.3333, 0.3837], ["Si", 0.6667, 0.6667, 0.3837], ["Si", 0.8333, 0.0, 0.3837], ["Si", 0.6667, 0.1667, 0.3837], ["Si", 0.8333, 0.5, 0.3837], ["Si", 0.0, 0.8333, 0.3837], ["Si", 0.0, 0.3333, 0.3837], ["C", 1.0, 0.5, 0.3716], ["C", 0.1667, 0.8333, 0.3716], ["C", 0.0, 0.0, 0.3716], ["C", 0.1667, 0.3333, 0.3716], ["C", 0.3333, 0.6667, 0.3716], ["C", 0.3333, 0.1667, 0.3716], ["C", 0.5, 0.5, 0.3716], ["C", 0.6667, 0.8333, 0.3716], ["C", 0.5, 1.0, 0.3716], ["C", 0.6667, 0.3333, 0.3716], ["C", 0.8333, 0.6667, 0.3716], ["C", 0.8333, 0.1667, 0.3716], ["Si", 1.0, 0.5, 0.335], ["Si", 0.1667, 0.8333, 0.335], ["Si", 0.0, 0.0, 0.335], ["Si", 0.1667, 0.3333, 0.335], ["Si", 0.3333, 0.6667, 0.335], ["Si", 0.3333, 0.1667, 0.335], ["Si", 0.5, 0.5, 0.335], ["Si", 0.6667, 0.8333, 0.335], ["Si", 0.5, 1.0, 0.335], ["Si", 0.6667, 0.3333, 0.335], ["Si", 0.8333, 0.6667, 0.335], ["Si", 0.8333, 0.1667, 0.335], ["C", 0.1667, 0.6667, 0.3228], ["C", 0.3333, 0.0, 0.3228], ["C", 0.1667, 0.1667, 0.3228], ["C", 0.3333, 0.5, 0.3228], ["C", 0.5, 0.8333, 0.3228], ["C", 0.5, 0.3333, 0.3228], ["C", 0.6667, 0.6667, 0.3228], ["C", 0.8333, 0.0, 0.3228], ["C", 0.6667, 0.1667, 0.3228], ["C", 0.8333, 0.5, 0.3228], ["C", 0.0, 0.8333, 0.3228], ["C", 0.0, 0.3333, 0.3228], ["H", 0.1667, 0.6667, 0.3022], ["H", 0.3333, 0.0, 0.3022], ["H", 0.1667, 0.1667, 0.3022], ["H", 0.3333, 0.5, 0.3022], ["H", 0.5, 0.8333, 0.3022], ["H", 0.5, 0.3333, 0.3022], ["H", 0.6667, 0.6667, 0.3022], ["H", 0.8333, 0.0, 0.3022], ["H", 0.6667, 0.1667, 0.3022], ["H", 0.8333, 0.5, 0.3022], ["H", 0.0, 0.8333, 0.3022], ["H", 0.0, 0.3333, 0.3022], ["Si", 0.006, 0.508, 0.9985], ["Si", 0.1706, 0.8351, 0.0113], ["Si", 0.0005, 0.001, 0.9987], ["Si", 0.1611, 0.3305, 0.9974], ["Si", 0.3376, 0.6719, 0.0], ["Si", 0.3279, 0.1617, 0.9974], ["Si", 0.4945, 0.4983, 0.9972], ["Si", 0.6675, 0.8372, 0.9983], ["Si", 0.5033, 0.0042, 0.0024], ["Si", 0.6635, 0.3348, 0.9993], ["Si", 0.8356, 0.6646, 0.998], ["Si", 0.8308, 0.1747, 0.9984], ["C", 0.1712, 0.6679, 0.0135], ["C", 0.336, 0.0041, 0.0137], ["C", 0.1655, 0.1664, 0.0111], ["C", 0.33, 0.5004, 0.0108], ["C", 0.5027, 0.8351, 0.0129], ["C", 0.4942, 0.3319, 0.0109], ["C", 0.6677, 0.6677, 0.0099], ["C", 0.834, 0.0036, 0.0106], ["C", 0.6667, 0.1709, 0.013], ["C", 0.8352, 0.5014, 0.0115], ["C", 0.0004, 0.8334, 0.0123], ["C", 0.0003, 0.3378, 0.0112], ["Si", 0.1673, 0.6649, 0.0499], ["Si", 0.3351, 0.0026, 0.0501], ["Si", 0.1667, 0.1677, 0.0478], ["Si", 0.3328, 0.4995, 0.0477], ["Si", 0.5013, 0.8332, 0.0489], ["Si", 0.4984, 0.3333, 0.0476], ["Si", 0.6664, 0.6662, 0.0474], ["Si", 0.8335, 0.0013, 0.0477], ["Si", 0.6677, 0.168, 0.0488], ["Si", 0.833, 0.4995, 0.048], ["Si", 0.9984, 0.8333, 0.0494], ["Si", 0.9997, 0.3338, 0.0478], ["C", 0.1667, 0.5, 0.0607], ["C", 0.3333, 0.8333, 0.0607], ["C", 0.1667, 1.0, 0.0607], ["C", 0.3333, 0.3333, 0.0607], ["C", 0.5, 0.6667, 0.0607], ["C", 0.5, 0.1667, 0.0607], ["C", 0.6667, 0.5, 0.0607], ["C", 0.8333, 0.8333, 0.0607], ["C", 0.6667, 1.0, 0.0607], ["C", 0.8333, 0.3333, 0.0607], ["C", 0.0, 0.6667, 0.0607], ["C", 0.0, 0.1667, 0.0607], ["Si", 0.1667, 0.5, 0.0973], ["Si", 0.3333, 0.8333, 0.0973], ["Si", 0.1667, 1.0, 0.0973], ["Si", 0.3333, 0.3333, 0.0973], ["Si", 0.5, 0.6667, 0.0973], ["Si", 0.5, 0.1667, 0.0973], ["Si", 0.6667, 0.5, 0.0973], ["Si", 0.8333, 0.8333, 0.0973], ["Si", 0.6667, 1.0, 0.0973], ["Si", 0.8333, 0.3333, 0.0973], ["Si", 0.0, 0.6667, 0.0973], ["Si", 0.0, 0.1667, 0.0973], ["C", 0.1667, 0.6667, 0.1095], ["C", 0.3333, 0.0, 0.1095], ["C", 0.1667, 0.1667, 0.1095], ["C", 0.3333, 0.5, 0.1095], ["C", 0.5, 0.8333, 0.1095], ["C", 0.5, 0.3333, 0.1095], ["C", 0.6667, 0.6667, 0.1095], ["C", 0.8333, 0.0, 0.1095], ["C", 0.6667, 0.1667, 0.1095], ["C", 0.8333, 0.5, 0.1095], ["C", 0.0, 0.8333, 0.1095], ["C", 0.0, 0.3333, 0.1095], ["Si", 0.1667, 0.6667, 0.146], ["Si", 0.3333, 0.0, 0.146], ["Si", 0.1667, 0.1667, 0.146], ["Si", 0.3333, 0.5, 0.146], ["Si", 0.5, 0.8333, 0.146], ["Si", 0.5, 0.3333, 0.146], ["Si", 0.6667, 0.6667, 0.146], ["Si", 0.8333, 0.0, 0.146], ["Si", 0.6667, 0.1667, 0.146], ["Si", 0.8333, 0.5, 0.146], ["Si", 0.0, 0.8333, 0.146], ["Si", 0.0, 0.3333, 0.146], ["C", 1.0, 0.5, 0.1581], ["C", 0.1667, 0.8333, 0.1581], ["C", 0.0, 0.0, 0.1581], ["C", 0.1667, 0.3333, 0.1581], ["C", 0.3333, 0.6667, 0.1581], ["C", 0.3333, 0.1667, 0.1581], ["C", 0.5, 0.5, 0.1581], ["C", 0.6667, 0.8333, 0.1581], ["C", 0.5, 1.0, 0.1581], ["C", 0.6667, 0.3333, 0.1581], ["C", 0.8333, 0.6667, 0.1581], ["C", 0.8333, 0.1667, 0.1581], ["Si", 1.0, 0.5, 0.1947], ["Si", 0.1667, 0.8333, 0.1947], ["Si", 0.0, 0.0, 0.1947], ["Si", 0.1667, 0.3333, 0.1947], ["Si", 0.3333, 0.6667, 0.1947], ["Si", 0.3333, 0.1667, 0.1947], ["Si", 0.5, 0.5, 0.1947], ["Si", 0.6667, 0.8333, 0.1947], ["Si", 0.5, 1.0, 0.1947], ["Si", 0.6667, 0.3333, 0.1947], ["Si", 0.8333, 0.6667, 0.1947], ["Si", 0.8333, 0.1667, 0.1947], ["C", 0.1667, 0.6667, 0.2069], ["C", 0.3333, 0.0, 0.2069], ["C", 0.1667, 0.1667, 0.2069], ["C", 0.3333, 0.5, 0.2069], ["C", 0.5, 0.8333, 0.2069], ["C", 0.5, 0.3333, 0.2069], ["C", 0.6667, 0.6667, 0.2069], ["C", 0.8333, 0.0, 0.2069], ["C", 0.6667, 0.1667, 0.2069], ["C", 0.8333, 0.5, 0.2069], ["C", 0.0, 0.8333, 0.2069], ["C", 0.0, 0.3333, 0.2069], ["H", 0.1667, 0.6667, 0.2276], ["H", 0.3333, 0.0, 0.2276], ["H", 0.1667, 0.1667, 0.2276], ["H", 0.3333, 0.5, 0.2276], ["H", 0.5, 0.8333, 0.2276], ["H", 0.5, 0.3333, 0.2276], ["H", 0.6667, 0.6667, 0.2276], ["H", 0.8333, 0.0, 0.2276], ["H", 0.6667, 0.1667, 0.2276], ["H", 0.8333, 0.5, 0.2276], ["H", 0.0, 0.8333, 0.2276], ["H", 0.0, 0.3333, 0.2276], ["Sr", 0.7545, 0.8916, 0.8482], ["O", 0.7715, 0.9853, 0.8982], ["O", 0.2429, 0.2086, 0.7185], ["Sr", 0.3013, 0.3269, 0.7601], ["Al", 0.4701, 0.654, 0.8817], ["Sr", 0.1715, 0.1052, 0.8171], ["O", 0.5022, 0.8762, 0.6237], ["O", 0.4472, 0.1126, 0.6932], ["Sr", 0.3017, 0.4652, 0.6403], ["O", 0.8842, 0.0389, 0.6048], ["O", 0.3124, 0.9541, 0.8164], ["O", 0.9171, 0.7131, 0.7517], ["Al", 0.957, 0.7719, 0.6603], ["Al", 0.0976, 0.4407, 0.8027], ["O", 0.5834, 0.6303, 0.8597], ["O", 0.5109, 0.5804, 0.7299], ["O", 0.677, 0.3162, 0.5628], ["Sr", 0.3703, 0.6859, 0.7556], ["Sr", 0.4639, 0.063, 0.856], ["O", 0.3119, 0.1186, 0.967], ["O", 0.8831, 0.1942, 0.8569], ["Sr", 0.8513, 0.0507, 0.7845], ["O", 0.5395, 0.7235, 0.9126], ["O", 0.3468, 0.6966, 0.9683], ["Sr", 0.1399, 0.0267, 0.5954], ["O", 0.8005, 0.969, 0.7375], ["O", 0.6702, 0.4303, 0.9123], ["Al", 0.5731, 0.9104, 0.9008], ["Al", 0.8477, 0.0175, 0.5724], ["Al", 0.5366, 0.8107, 0.6525], ["O", 0.497, 0.5121, 0.564], ["O", 0.9845, 0.9932, 0.5592], ["O", 0.9082, 0.3054, 0.8036], ["Sr", 0.851, 0.4077, 0.9397], ["O", 0.448, 0.9184, 0.7388], ["O", 0.8222, 0.1879, 0.9675], ["Sr", 0.8849, 0.0722, 0.6517], ["Sr", 0.6927, 0.7226, 0.5979], ["Sr", 0.2358, 0.1256, 0.6756], ["O", 0.7931, 0.5954, 0.664], ["O", 0.6579, 0.3351, 0.9685], ["O", 0.0004, 0.9788, 0.9677], ["Sr", 0.0149, 0.9615, 0.7315], ["Sr", 0.2878, 0.4469, 0.7007], ["Al", 0.8059, 0.16, 0.8885], ["O", 0.133, 0.5852, 0.781], ["O", 0.1772, 0.0531, 0.7705], ["O", 0.1353, 0.5396, 0.6162], ["O", 0.8605, 0.6756, 0.9669], ["Sr", 0.5289, 0.2037, 0.8016], ["O", 0.1452, 0.3046, 0.5621], ["O", 0.1705, 0.8436, 0.5636], ["O", 0.6213, 0.1088, 0.8921], ["Sr", 0.3956, 0.7822, 0.8196], ["Sr", 0.9695, 0.5176, 0.7429], ["O", 0.1888, 0.5364, 0.8311], ["O", 0.3711, 0.0733, 0.617], ["Sr", 0.9389, 0.1138, 0.9399], ["O", 0.4094, 0.2624, 0.8379], ["O", 0.55, 0.4999, 0.6211], ["O", 0.8246, 0.156, 0.5597], ["O", 0.1869, 0.5768, 0.7202], ["Sr", 0.5083, 0.1709, 0.9368], ["Sr", 0.6741, 0.089, 0.7171], ["O", 0.0218, 0.4944, 0.5615], ["Sr", 0.2363, 0.7782, 0.6349], ["Sr", 0.5863, 0.3841, 0.7095], ["Sr", 0.0728, 0.8053, 0.7903], ["Sr", 0.279, 0.5241, 0.5815], ["O", 0.7967, 0.3523, 0.7099], ["O", 0.666, 0.0331, 0.8186], ["O", 0.4574, 0.9077, 0.9256], ["O", 0.6504, 0.8437, 0.9663], ["Sr", 0.5625, 0.1206, 0.6508], ["Sr", 0.9376, 0.4571, 0.6714], ["Sr", 0.0816, 0.4439, 0.8711], ["O", 0.4816, 0.4479, 0.673], ["O", 0.9374, 0.2969, 0.908], ["O", 0.1286, 0.2715, 0.6621], ["Sr", 0.5082, 0.3201, 0.5907], ["O", 0.3323, 0.1516, 0.562], ["O", 0.3614, 0.7304, 0.5593], ["O", 0.5331, 0.3296, 0.762], ["O", 0.6262, 0.9484, 0.6763], ["O", 0.0975, 0.7449, 0.6727], ["O", 0.4959, 0.9992, 0.9713], ["O", 0.1474, 0.3172, 0.9663], ["O", 0.4921, 0.6506, 0.7935], ["Sr", 0.9901, 0.647, 0.5898], ["O", 0.172, 0.3237, 0.7975], ["O", 0.6899, 0.2902, 0.8392], ["O", 0.0023, 0.8083, 0.6263], ["O", 0.4822, 0.4994, 0.9661], ["O", 0.8246, 0.6692, 0.5631], ["Al", 0.7922, 0.2127, 0.8298], ["Sr", 0.3111, 0.8069, 0.699], ["Sr", 0.6242, 0.4272, 0.8682], ["Sr", 0.6651, 0.618, 0.7674], ["Al", 0.4971, 0.8554, 0.955], ["Sr", 0.114, 0.8428, 0.9559], ["O", 0.3662, 0.6802, 0.6651], ["Sr", 0.3711, 0.0883, 0.7413], ["Sr", 0.3853, 0.4734, 0.8285], ["O", 0.4845, 0.8246, 0.8697], ["O", 0.6547, 0.7422, 0.6495], ["Sr", 0.4459, 0.9587, 0.583], ["O", 0.0387, 0.5491, 0.9683], ["O", 0.3042, 0.4986, 0.8867], ["O", 0.9199, 0.9165, 0.8135], ["Al", 0.6225, 0.5605, 0.6522], ["Sr", 0.6722, 0.6264, 0.9366], ["O", 0.955, 0.9108, 0.6794], ["Sr", 0.6929, 0.7806, 0.702], ["Sr", 0.2984, 0.5021, 0.9374], ["O", 0.8086, 0.262, 0.6405], ["Sr", 0.9202, 0.3066, 0.5988], ["O", 0.6817, 0.8641, 0.5613]]}, "structure_after_r2scan": {"lattice_angstrom": [[9.228, 5.328, 0.0], [-9.228, 5.328, 0.0], [0.0, 0.0, 51.734]], "sites_fractional": [["Si", 0.0033, 0.4965, 0.5308], ["Si", 0.1636, 0.8298, 0.5318], ["Si", 0.0008, 0.9972, 0.5279], ["Si", 0.1602, 0.3237, 0.5313], ["Si", 0.335, 0.6766, 0.5294], ["Si", 0.3332, 0.1655, 0.5309], ["Si", 0.4982, 0.5016, 0.5322], ["Si", 0.6695, 0.8358, 0.529], ["Si", 0.5017, 0.0012, 0.5204], ["Si", 0.6696, 0.3334, 0.5321], ["Si", 0.8303, 0.6653, 0.5317], ["Si", 0.8339, 0.1659, 0.5283], ["C", 0.1656, 0.6674, 0.5178], ["C", 0.3316, 0.9973, 0.518], ["C", 0.1683, 0.1644, 0.5173], ["C", 0.3301, 0.5007, 0.5196], ["C", 0.5042, 0.8352, 0.516], ["C", 0.5012, 0.3343, 0.5194], ["C", 0.6648, 0.6664, 0.5184], ["C", 0.8341, 0.9999, 0.5163], ["C", 0.6684, 0.1689, 0.517], ["C", 0.8347, 0.4996, 0.5191], ["C", 0.9993, 0.8297, 0.518], ["C", 0.9993, 0.3306, 0.5173], ["Si", 0.1652, 0.6661, 0.4815], ["Si", 0.3315, 0.9991, 0.4804], ["Si", 0.1674, 0.1672, 0.4812], ["Si", 0.3319, 0.4994, 0.4822], ["Si", 0.5008, 0.8325, 0.4796], ["Si", 0.5005, 0.3346, 0.4822], ["Si", 0.6666, 0.6663, 0.4817], ["Si", 0.834, 0.9999, 0.4805], ["Si", 0.6679, 0.1684, 0.48], ["Si", 0.8334, 0.5004, 0.4821], ["Si", 0.9996, 0.8313, 0.4815], ["Si", 0.0006, 0.333, 0.4812], ["C", 0.1667, 0.5, 0.469], ["C", 0.3333, 0.8333, 0.469], ["C", 0.1667, 1.0, 0.469], ["C", 0.3333, 0.3333, 0.469], ["C", 0.5, 0.6667, 0.469], ["C", 0.5, 0.1667, 0.469], ["C", 0.6667, 0.5, 0.469], ["C", 0.8333, 0.8333, 0.469], ["C", 0.6667, 1.0, 0.469], ["C", 0.8333, 0.3333, 0.469], ["C", 0.0, 0.6667, 0.469], ["C", 0.0, 0.1667, 0.469], ["Si", 0.1667, 0.5, 0.4324], ["Si", 0.3333, 0.8333, 0.4324], ["Si", 0.1667, 1.0, 0.4324], ["Si", 0.3333, 0.3333, 0.4324], ["Si", 0.5, 0.6667, 0.4324], ["Si", 0.5, 0.1667, 0.4324], ["Si", 0.6667, 0.5, 0.4324], ["Si", 0.8333, 0.8333, 0.4324], ["Si", 0.6667, 1.0, 0.4324], ["Si", 0.8333, 0.3333, 0.4324], ["Si", 0.0, 0.6667, 0.4324], ["Si", 0.0, 0.1667, 0.4324], ["C", 0.1667, 0.6667, 0.4202], ["C", 0.3333, 0.0, 0.4202], ["C", 0.1667, 0.1667, 0.4202], ["C", 0.3333, 0.5, 0.4202], ["C", 0.5, 0.8333, 0.4202], ["C", 0.5, 0.3333, 0.4202], ["C", 0.6667, 0.6667, 0.4202], ["C", 0.8333, 0.0, 0.4202], ["C", 0.6667, 0.1667, 0.4202], ["C", 0.8333, 0.5, 0.4202], ["C", 0.0, 0.8333, 0.4202], ["C", 0.0, 0.3333, 0.4202], ["Si", 0.1667, 0.6667, 0.3837], ["Si", 0.3333, 0.0, 0.3837], ["Si", 0.1667, 0.1667, 0.3837], ["Si", 0.3333, 0.5, 0.3837], ["Si", 0.5, 0.8333, 0.3837], ["Si", 0.5, 0.3333, 0.3837], ["Si", 0.6667, 0.6667, 0.3837], ["Si", 0.8333, 0.0, 0.3837], ["Si", 0.6667, 0.1667, 0.3837], ["Si", 0.8333, 0.5, 0.3837], ["Si", 0.0, 0.8333, 0.3837], ["Si", 0.0, 0.3333, 0.3837], ["C", 1.0, 0.5, 0.3716], ["C", 0.1667, 0.8333, 0.3716], ["C", 0.0, 0.0, 0.3716], ["C", 0.1667, 0.3333, 0.3716], ["C", 0.3333, 0.6667, 0.3716], ["C", 0.3333, 0.1667, 0.3716], ["C", 0.5, 0.5, 0.3716], ["C", 0.6667, 0.8333, 0.3716], ["C", 0.5, 1.0, 0.3716], ["C", 0.6667, 0.3333, 0.3716], ["C", 0.8333, 0.6667, 0.3716], ["C", 0.8333, 0.1667, 0.3716], ["Si", 1.0, 0.5, 0.335], ["Si", 0.1667, 0.8333, 0.335], ["Si", 0.0, 0.0, 0.335], ["Si", 0.1667, 0.3333, 0.335], ["Si", 0.3333, 0.6667, 0.335], ["Si", 0.3333, 0.1667, 0.335], ["Si", 0.5, 0.5, 0.335], ["Si", 0.6667, 0.8333, 0.335], ["Si", 0.5, 1.0, 0.335], ["Si", 0.6667, 0.3333, 0.335], ["Si", 0.8333, 0.6667, 0.335], ["Si", 0.8333, 0.1667, 0.335], ["C", 0.1667, 0.6667, 0.3228], ["C", 0.3333, 0.0, 0.3228], ["C", 0.1667, 0.1667, 0.3228], ["C", 0.3333, 0.5, 0.3228], ["C", 0.5, 0.8333, 0.3228], ["C", 0.5, 0.3333, 0.3228], ["C", 0.6667, 0.6667, 0.3228], ["C", 0.8333, 0.0, 0.3228], ["C", 0.6667, 0.1667, 0.3228], ["C", 0.8333, 0.5, 0.3228], ["C", 0.0, 0.8333, 0.3228], ["C", 0.0, 0.3333, 0.3228], ["H", 0.1667, 0.6667, 0.3022], ["H", 0.3333, 0.0, 0.3022], ["H", 0.1667, 0.1667, 0.3022], ["H", 0.3333, 0.5, 0.3022], ["H", 0.5, 0.8333, 0.3022], ["H", 0.5, 0.3333, 0.3022], ["H", 0.6667, 0.6667, 0.3022], ["H", 0.8333, 0.0, 0.3022], ["H", 0.6667, 0.1667, 0.3022], ["H", 0.8333, 0.5, 0.3022], ["H", 0.0, 0.8333, 0.3022], ["H", 0.0, 0.3333, 0.3022], ["Si", 0.0035, 0.5059, 0.9988], ["Si", 0.1695, 0.8338, 0.0118], ["Si", 0.0003, 0.9999, 0.999], ["Si", 0.1589, 0.3279, 0.9978], ["Si", 0.3356, 0.6693, 0.0006], ["Si", 0.3271, 0.1611, 0.9977], ["Si", 0.4932, 0.4962, 0.9977], ["Si", 0.6661, 0.8354, 0.9985], ["Si", 0.5019, 0.002, 0.0024], ["Si", 0.6624, 0.3331, 0.9994], ["Si", 0.8335, 0.6626, 0.9984], ["Si", 0.8295, 0.1726, 0.9987], ["C", 0.1691, 0.6667, 0.0135], ["C", 0.3348, 0.0024, 0.0136], ["C", 0.1649, 0.1653, 0.0113], ["C", 0.3285, 0.4982, 0.011], ["C", 0.5015, 0.8337, 0.013], ["C", 0.494, 0.3308, 0.011], ["C", 0.6662, 0.6663, 0.01], ["C", 0.8332, 0.0022, 0.0106], ["C", 0.6652, 0.169, 0.0129], ["C", 0.8332, 0.4995, 0.0116], ["C", 0.9994, 0.8318, 0.0124], ["C", 0.9987, 0.3361, 0.0114], ["Si", 0.1669, 0.6646, 0.0501], ["Si", 0.3351, 0.0024, 0.0501], ["Si", 0.1666, 0.1676, 0.0478], ["Si", 0.3325, 0.499, 0.0478], ["Si", 0.5013, 0.833, 0.0489], ["Si", 0.4981, 0.333, 0.0476], ["Si", 0.666, 0.6657, 0.0474], ["Si", 0.8334, 0.0012, 0.0477], ["Si", 0.6675, 0.1676, 0.0487], ["Si", 0.8324, 0.4988, 0.048], ["Si", 0.9981, 0.8329, 0.0496], ["Si", 0.9992, 0.3334, 0.0478], ["C", 0.1667, 0.5, 0.0607], ["C", 0.3333, 0.8333, 0.0607], ["C", 0.1667, 1.0, 0.0607], ["C", 0.3333, 0.3333, 0.0607], ["C", 0.5, 0.6667, 0.0607], ["C", 0.5, 0.1667, 0.0607], ["C", 0.6667, 0.5, 0.0607], ["C", 0.8333, 0.8333, 0.0607], ["C", 0.6667, 1.0, 0.0607], ["C", 0.8333, 0.3333, 0.0607], ["C", 0.0, 0.6667, 0.0607], ["C", 0.0, 0.1667, 0.0607], ["Si", 0.1667, 0.5, 0.0973], ["Si", 0.3333, 0.8333, 0.0973], ["Si", 0.1667, 1.0, 0.0973], ["Si", 0.3333, 0.3333, 0.0973], ["Si", 0.5, 0.6667, 0.0973], ["Si", 0.5, 0.1667, 0.0973], ["Si", 0.6667, 0.5, 0.0973], ["Si", 0.8333, 0.8333, 0.0973], ["Si", 0.6667, 1.0, 0.0973], ["Si", 0.8333, 0.3333, 0.0973], ["Si", 0.0, 0.6667, 0.0973], ["Si", 0.0, 0.1667, 0.0973], ["C", 0.1667, 0.6667, 0.1095], ["C", 0.3333, 0.0, 0.1095], ["C", 0.1667, 0.1667, 0.1095], ["C", 0.3333, 0.5, 0.1095], ["C", 0.5, 0.8333, 0.1095], ["C", 0.5, 0.3333, 0.1095], ["C", 0.6667, 0.6667, 0.1095], ["C", 0.8333, 0.0, 0.1095], ["C", 0.6667, 0.1667, 0.1095], ["C", 0.8333, 0.5, 0.1095], ["C", 0.0, 0.8333, 0.1095], ["C", 0.0, 0.3333, 0.1095], ["Si", 0.1667, 0.6667, 0.146], ["Si", 0.3333, 0.0, 0.146], ["Si", 0.1667, 0.1667, 0.146], ["Si", 0.3333, 0.5, 0.146], ["Si", 0.5, 0.8333, 0.146], ["Si", 0.5, 0.3333, 0.146], ["Si", 0.6667, 0.6667, 0.146], ["Si", 0.8333, 0.0, 0.146], ["Si", 0.6667, 0.1667, 0.146], ["Si", 0.8333, 0.5, 0.146], ["Si", 0.0, 0.8333, 0.146], ["Si", 0.0, 0.3333, 0.146], ["C", 1.0, 0.5, 0.1581], ["C", 0.1667, 0.8333, 0.1581], ["C", 0.0, 0.0, 0.1581], ["C", 0.1667, 0.3333, 0.1581], ["C", 0.3333, 0.6667, 0.1581], ["C", 0.3333, 0.1667, 0.1581], ["C", 0.5, 0.5, 0.1581], ["C", 0.6667, 0.8333, 0.1581], ["C", 0.5, 1.0, 0.1581], ["C", 0.6667, 0.3333, 0.1581], ["C", 0.8333, 0.6667, 0.1581], ["C", 0.8333, 0.1667, 0.1581], ["Si", 1.0, 0.5, 0.1947], ["Si", 0.1667, 0.8333, 0.1947], ["Si", 0.0, 0.0, 0.1947], ["Si", 0.1667, 0.3333, 0.1947], ["Si", 0.3333, 0.6667, 0.1947], ["Si", 0.3333, 0.1667, 0.1947], ["Si", 0.5, 0.5, 0.1947], ["Si", 0.6667, 0.8333, 0.1947], ["Si", 0.5, 1.0, 0.1947], ["Si", 0.6667, 0.3333, 0.1947], ["Si", 0.8333, 0.6667, 0.1947], ["Si", 0.8333, 0.1667, 0.1947], ["C", 0.1667, 0.6667, 0.2069], ["C", 0.3333, 0.0, 0.2069], ["C", 0.1667, 0.1667, 0.2069], ["C", 0.3333, 0.5, 0.2069], ["C", 0.5, 0.8333, 0.2069], ["C", 0.5, 0.3333, 0.2069], ["C", 0.6667, 0.6667, 0.2069], ["C", 0.8333, 0.0, 0.2069], ["C", 0.6667, 0.1667, 0.2069], ["C", 0.8333, 0.5, 0.2069], ["C", 0.0, 0.8333, 0.2069], ["C", 0.0, 0.3333, 0.2069], ["H", 0.1667, 0.6667, 0.2276], ["H", 0.3333, 0.0, 0.2276], ["H", 0.1667, 0.1667, 0.2276], ["H", 0.3333, 0.5, 0.2276], ["H", 0.5, 0.8333, 0.2276], ["H", 0.5, 0.3333, 0.2276], ["H", 0.6667, 0.6667, 0.2276], ["H", 0.8333, 0.0, 0.2276], ["H", 0.6667, 0.1667, 0.2276], ["H", 0.8333, 0.5, 0.2276], ["H", 0.0, 0.8333, 0.2276], ["H", 0.0, 0.3333, 0.2276], ["Sr", 0.7393, 0.8658, 0.8499], ["O", 0.757, 0.9629, 0.8988], ["O", 0.2202, 0.1581, 0.7164], ["Sr", 0.2764, 0.2767, 0.7573], ["Al", 0.4574, 0.627, 0.8823], ["Sr", 0.1419, 0.0856, 0.815], ["O", 0.4906, 0.8542, 0.6229], ["O", 0.4271, 0.0699, 0.6927], ["Sr", 0.2836, 0.4377, 0.6402], ["O", 0.879, 0.027, 0.6045], ["O", 0.2892, 0.9223, 0.8176], ["O", 0.8938, 0.6702, 0.7527], ["Al", 0.9449, 0.7432, 0.6591], ["Al", 0.0953, 0.4202, 0.8027], ["O", 0.5718, 0.6037, 0.8605], ["O", 0.4758, 0.522, 0.7317], ["O", 0.6755, 0.313, 0.563], ["Sr", 0.3526, 0.6416, 0.7561], ["Sr", 0.4499, 0.0405, 0.8558], ["O", 0.3116, 0.1181, 0.9673], ["O", 0.863, 0.1588, 0.8565], ["Sr", 0.7404, 0.9139, 0.7843], ["O", 0.528, 0.7025, 0.9128], ["O", 0.3428, 0.6914, 0.9689], ["Sr", 0.1368, 0.0154, 0.5949], ["O", 0.763, 0.9077, 0.7363], ["O", 0.6681, 0.418, 0.9123], ["Al", 0.5583, 0.8862, 0.9011], ["Al", 0.8442, 0.0096, 0.5721], ["Al", 0.5282, 0.7879, 0.6512], ["O", 0.4958, 0.5076, 0.5637], ["O", 0.9834, 0.99, 0.5592], ["O", 0.9102, 0.2809, 0.805], ["Sr", 0.8507, 0.3969, 0.94], ["O", 0.4332, 0.876, 0.739], ["O", 0.8198, 0.184, 0.9677], ["Sr", 0.8703, 0.0404, 0.651], ["Sr", 0.6717, 0.7043, 0.5956], ["Sr", 0.203, 0.0641, 0.6741], ["O", 0.7856, 0.5653, 0.6569], ["O", 0.6574, 0.3338, 0.9685], ["O", 0.0009, 0.9751, 0.9681], ["Sr", 0.9851, 0.9145, 0.7313], ["Sr", 0.2659, 0.3992, 0.6997], ["Al", 0.7895, 0.1355, 0.8883], ["O", 0.1235, 0.5645, 0.7817], ["O", 0.1581, 0.0125, 0.77], ["O", 0.1254, 0.5189, 0.6173], ["O", 0.8589, 0.6741, 0.9672], ["Sr", 0.5012, 0.1622, 0.8019], ["O", 0.1454, 0.3019, 0.5623], ["O", 0.1675, 0.837, 0.5636], ["O", 0.6056, 0.0856, 0.8914], ["Sr", 0.3784, 0.7581, 0.8203], ["Sr", 0.9534, 0.4789, 0.7433], ["O", 0.1891, 0.5121, 0.8313], ["O", 0.3697, 0.0606, 0.6167], ["Sr", 0.9321, 0.1038, 0.9406], ["O", 0.3912, 0.236, 0.8366], ["O", 0.5174, 0.4805, 0.6206], ["O", 0.8213, 0.1492, 0.5599], ["O", 0.1688, 0.5325, 0.7201], ["Sr", 0.5056, 0.1652, 0.9376], ["Sr", 0.6574, 0.0507, 0.7163], ["O", 0.0198, 0.4903, 0.5617], ["Sr", 0.2287, 0.7582, 0.6348], ["Sr", 0.5557, 0.3334, 0.7086], ["Sr", 0.0541, 0.7723, 0.7916], ["Sr", 0.2791, 0.519, 0.582], ["O", 0.7759, 0.3184, 0.7096], ["O", 0.6398, 0.0056, 0.8186], ["O", 0.446, 0.8893, 0.9259], ["O", 0.6477, 0.8406, 0.9665], ["Sr", 0.5524, 0.0946, 0.6502], ["Sr", 0.9181, 0.4307, 0.6709], ["Sr", 0.0739, 0.4036, 0.8702], ["O", 0.4912, 0.4529, 0.6749], ["O", 0.9212, 0.2755, 0.9071], ["O", 0.1227, 0.23, 0.6612], ["Sr", 0.5013, 0.3094, 0.5902], ["O", 0.3286, 0.1447, 0.5618], ["O", 0.3598, 0.724, 0.5596], ["O", 0.5085, 0.28, 0.761], ["O", 0.6157, 0.9216, 0.6756], ["O", 0.0835, 0.7157, 0.6728], ["O", 0.4929, 0.9949, 0.9712], ["O", 0.1414, 0.3111, 0.9667], ["O", 0.5215, 0.6662, 0.7934], ["Sr", 0.984, 0.6402, 0.5892], ["O", 0.1918, 0.3266, 0.7952], ["O", 0.6776, 0.2652, 0.8379], ["O", 0.0142, 0.8056, 0.6271], ["O", 0.4791, 0.4947, 0.9665], ["O", 0.822, 0.6661, 0.5631], ["Al", 0.7789, 0.1844, 0.8287], ["Sr", 0.2931, 0.7651, 0.6988], ["Sr", 0.6168, 0.4027, 0.8683], ["Sr", 0.6417, 0.5566, 0.766], ["Al", 0.4922, 0.8488, 0.9557], ["Sr", 0.112, 0.8366, 0.9574], ["O", 0.3596, 0.6569, 0.6644], ["Sr", 0.3473, 0.0393, 0.7406], ["Sr", 0.3917, 0.4592, 0.8265], ["O", 0.4705, 0.7971, 0.8699], ["O", 0.6534, 0.728, 0.6472], ["Sr", 0.4439, 0.9534, 0.5821], ["O", 0.036, 0.5471, 0.9684], ["O", 0.2936, 0.4713, 0.8886], ["O", 0.8986, 0.8784, 0.8143], ["Al", 0.613, 0.544, 0.65], ["Sr", 0.6681, 0.6138, 0.9372], ["O", 0.9298, 0.8675, 0.6803], ["Sr", 0.6574, 0.7299, 0.7006], ["Sr", 0.2948, 0.4954, 0.9386], ["O", 0.8002, 0.2356, 0.6407], ["Sr", 0.9151, 0.2952, 0.5986], ["O", 0.6778, 0.859, 0.5609]]}, "definitions": "The barrier for holes is the channel's valence edge less the insulator's, and that for electrons is the insulator's conduction edge less the channel's. By our own rule, the glass's valence edge passes over one filled level for every 20 anions, which in oxides usually puts it 0.2 to 0.7 eV under the highest, and with nitrogen can put it further. Its conduction edge passes over up to as many empty levels that are spread over fewer than ten atoms.", "run_times": ["r²SCAN and HSE06 on the channel's crystal (8 atoms): 8 s on 16 vCPUs (Intel Xeon).", "melt, quench and vibrations of the glass with PET-MAD, 6 runs (105 atoms): 1,555 to 2,218 s each on 4 vCPUs (AMD EPYC).", "r²SCAN relaxation of the glass in the DFT code, 6 runs (105 atoms): 125 to 516 s each on 16 vCPUs (AMD EPYC, Intel Xeon).", "levels of the glass in the DFT code, once with HSE06 and twice with dielectric-dependent PBE0, 6 runs (105 atoms): 268 to 539 s each on 16 vCPUs (AMD EPYC, Intel Xeon).", "melt and quench of the insulator on the channel with PET-MAD, 10 runs (285 atoms): 1,040 to 2,829 s each on 16 vCPUs (AMD EPYC).", "r²SCAN relaxation of the stack in the DFT code, 10 runs (381 atoms): 298 to 1,256 s each on 16 vCPUs (Intel Xeon)."]}